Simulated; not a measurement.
{"material": "amorphous Nb₂₆Pb₁₆Te₅₈ oxide", "nominal_atomic_percent": {"Nb": 8.75, "O": 66.33, "Pb": 5.39, "Te": 19.53}, "how_its_cells_were_made": "The learned potential PET-MAD-S 1.6 cooled 6 melts of about 99 atoms (starting temperature 3200 to 3500 K) at 70 to 78 K/ps, with its pressure corrected to DFT's, to 45% of their starting temperature, and then to 300 K in a few ps. VASP, in r²SCAN+rVV10 without spin, then relaxed each glass's atoms and volume at 0 K. Springs kept the hot anions from pairing. So fast a quench leaves more disorder than a real glass has, and the composition may really crystallise or unmix.", "cell": "Number 1 of 6. One cell's values scatter about the glass's.", "atoms_in_the_cell": {"Nb": 8, "O": 64, "Pb": 6, "Te": 19}, "structure": {"method": "A learned potential's quench, last relaxed in r²SCAN+rVV10 by our DFT code.", "cubic_cell_side_angstrom": 11.723, "positions_angstrom": {"Nb": [[9.17, 8.0, 8.18], [2.53, 6.45, 4.13], [8.97, 3.94, 2.12], [11.67, 7.62, 10.39], [8.22, 5.33, 5.72], [6.58, 8.76, 10.85], [5.78, 3.3, 0.4], [1.66, 10.94, 9.19]], "O": [[5.27, 8.65, 4.11], [8.64, 4.2, 3.87], [4.22, 0.61, 5.57], [10.41, 6.65, 11.68], [7.25, 3.99, 6.47], [5.25, 10.17, 11.67], [10.78, 4.77, 2.25], [0.09, 7.37, 2.82], [5.14, 0.64, 8.15], [2.69, 8.17, 5.32], [6.5, 7.81, 0.65], [8.24, 5.58, 1.27], [6.88, 3.94, 10.62], [5.28, 1.59, 1.24], [6.41, 10.43, 9.5], [0.61, 0.12, 8.12], [8.2, 6.68, 7.12], [1.25, 8.85, 9.23], [3.93, 5.59, 4.82], [0.74, 6.41, 5.27], [3.31, 7.1, 7.98], [8.05, 0.87, 7.87], [3.05, 10.21, 3.45], [0.72, 2.25, 3.43], [6.36, 10.78, 5.91], [10.47, 10.47, 1.14], [3.58, 10.45, 9.48], [3.22, 7.23, 2.67], [5.35, 11.06, 2.6], [0.72, 10.94, 10.93], [0.99, 6.14, 9.66], [8.22, 10.13, 2.82], [4.98, 4.58, 1.31], [6.9, 6.09, 4.71], [2.91, 11.13, 0.92], [9.9, 2.11, 2.07], [6.65, 1.38, 3.84], [0.98, 3.41, 6.15], [8.09, 9.89, 11.67], [7.44, 1.28, 10.35], [1.74, 3.14, 11.54], [0.51, 0.58, 1.55], [7.83, 7.88, 9.67], [2.29, 10.0, 7.28], [5.61, 8.37, 6.97], [0.0, 3.53, 9.1], [10.1, 0.81, 9.69], [10.76, 7.76, 6.91], [5.14, 7.86, 9.81], [3.98, 3.12, 6.69], [10.23, 6.09, 9.08], [1.61, 5.04, 3.04], [8.65, 9.54, 7.47], [3.25, 2.69, 4.15], [8.96, 3.4, 8.91], [0.74, 8.33, 0.12], [10.39, 2.16, 4.86], [10.37, 8.71, 9.63], [7.4, 2.99, 1.49], [9.68, 3.94, 11.68], [4.4, 2.85, 10.73], [9.64, 6.62, 4.63], [10.17, 4.43, 6.37], [2.5, 1.09, 9.75]], "Pb": [[5.61, 6.65, 2.61], [2.6, 1.97, 1.98], [5.39, 3.75, 4.78], [10.5, 1.94, 7.63], [7.33, 8.83, 5.3], [11.12, 2.15, 11.29]], "Te": [[7.25, 2.8, 9.01], [11.69, 5.2, 8.24], [8.5, 11.56, 9.43], [2.68, 2.95, 9.95], [9.04, 9.22, 1.45], [0.47, 5.88, 1.74], [2.78, 2.0, 5.82], [5.96, 0.76, 6.39], [11.37, 3.89, 4.92], [4.16, 9.91, 1.64], [11.08, 7.69, 4.97], [6.73, 0.65, 2.18], [3.96, 9.65, 5.02], [5.22, 7.02, 8.12], [4.97, 11.58, 9.98], [0.77, 10.44, 1.03], [10.98, 1.1, 3.27], [8.9, 5.55, 11.15], [1.82, 8.21, 7.44]]}}, "density": {"method": "The volume that VASP's r²SCAN+rVV10 gave after the learned potential's quench.", "known_error": "It was 4% from the measured density (root mean square) in 45 oxide glasses and dense films.", "g_per_cm3": 5.6}, "thermal_conductivity": {"method": "Calculated by the harmonic theory of Allen and Feldman, in r²SCAN+rVV10 without spin, by our plane-wave PAW DFT code. That relaxed the cell's atoms again at its volume, to 0.003 eV/Å, and found its force constants by perturbation theory, at 500 eV and Γ. They were interpolated to 4×4×4 wavevectors, with the long-ranged forces of the Born charges. A mode's diffusivity sums its couplings to the others by the heat flux, and we gave that sum's delta function a Gaussian's standard deviation of 0.89 meV, which is four spacings of the lower half of the modes. The modes have Bose–Einstein statistics, and the structure is frozen at every temperature. Anharmonicity, the long free paths of sound waves, any electrons' heat and a film's interfaces are left out.", "known_error": "It usually reads low, and it failed its check on films. For about 55 bulk oxide glasses at room temperature, it gave a median 0.8 of the measured value, and 0.65 to 1.1 for eight in ten. About a quarter of those were measured as diffusivities, which we multiplied by our own heat capacities. For 19 oxide and nitride films the median was 0.8 too, but that range was 0.5 to 1.6, and it predicted the changes between one laboratory's films no better than assuming none. In–Zn and In–Ga–Zn oxides read 0.45 to 0.75, and no oxide of Hf or Zr could be checked. Other temperatures are nearly unchecked, and the cold values can be much lower still, as Si₃N₄'s was at 100 K.", "at_300_k_w_per_m_k": 0.48, "along_x_y_and_z_at_300_k_w_per_m_k": [0.531, 0.386, 0.525], "by_temperature_w_per_m_k": {"100 K": 0.282, "150 K": 0.36, "200 K": 0.414, "250 K": 0.452, "300 K": 0.48, "400 K": 0.517, "500 K": 0.538, "600 K": 0.55}}, "dielectric_response": {"method": "Perturbation theory in r²SCAN+rVV10 by our DFT code, on a shifted 2×2×2 mesh, with the ions' part from the harmonic modes at Γ. One soft mode can dominate that part in a cell.", "known_error": "These weren't themselves checked against measurements. In 356 oxide cells both constants were a median 2% above those of a method in VASP, whose static constant erred by about 25% against measured oxides. That one was 1.6 to 1.8 times too high for five of nine films with much La or Zr, and only 0.4 to 0.6 of the four highest measured constants, those of Nb₂O₅, SrTa₂O₆, LaLuO₃ and a bismuth borate.", "electronic_dielectric_constant": 4.38, "static_dielectric_constant": 22.7, "mean_born_charges_e": {"Nb": 5.89, "O": -2.26, "Pb": 3.4, "Te": 4.04}}, "run_times": ["r²SCAN+rVV10 relaxation, perturbation theory with a field and Allen–Feldman sums in our DFT code (97 atoms): 668 s on 16 vCPUs (AMD EPYC)."]}